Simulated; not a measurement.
{"formula": "SrBiO2(NO3)", "space_group": "Cm", "property": "electronic permittivity and Born charges", "method": {"name": "HSE06 perturbation theory, with the ions held, on the structure from r²SCAN", "program": "dft", "known_error": "In our tests of HSE06 on 19 crystals without moments, the electronic permittivity was typically 2% from the measured one, and at worst 35% too low."}, "notes": ["The indices and the reflectance, at normal incidence, hold well below the gap and above the vibrations, and the polarisability is by Clausius and Mossotti's relation. A single permittivity is a mean over directions, and the single index and the reflectance follow from the mean electronic permittivity. The principal indices are listed lowest first, and the birefringence is their spread.", "Tensors have x along a and y in the plane of a and b, and a Born tensor is that of the atom at its site's listed position, with a row for each direction of the field. An element's sites are numbered in the structure's order.", "The structure's stability wasn't tested in HSE06.", "The values leave out spin–orbit coupling."], "caution": "The crystal's structure or ground state is in some doubt; see the notes after the results.", "structure": {"cell": {"a": 5.688, "b": 14.469, "c": 5.83, "beta": 89.49}, "sites": [["Sr", "4b", 0, 0.1569, 0], ["Bi", "4b", -0.0013, 0.3187, 0.5029], ["N", "2a", 0.4791, 0, 0.9708], ["N", "2a", 0.9818, 0, 0.4744], ["O", "2a", 0.2828, 0, 0.8747], ["O", "2a", 1.0501, 0, 0.2674], ["O", "4b", 0.075, 0.4246, 1.0183], ["O", "4b", 0.2474, 0.2484, 0.2722], ["O", "4b", 0.2476, 0.2493, 0.7328], ["O", "4b", 0.4477, 0.4249, 0.5736]], "relaxed_in": "r²SCAN", "starting_structure": "a calculated one from the Materials Project"}, "values": {"electronic_permittivity": 3.3, "refractive_index": 1.82, "principal_refractive_indices": [1.758, 1.805, 1.884], "birefringence": 0.126, "reflectance_below_the_gap": 0.084, "electronic_polarisability_Å3_per_formula_unit": 12.4, "electronic_permittivity_tensor": [[3.55, 0, 0.01], [0, 3.26, 0], [0.01, 0, 3.09]], "born_charges_e": [{"site": "Sr", "mean": 2.65, "tensor": [[2.46, 0, -0.08], [0.11, 2.35, 0.08], [0.06, -0.15, 3.13]]}, {"site": "Bi", "mean": 3.33, "tensor": [[4.88, 0.07, 0.03], [0.17, 2.36, 0.03], [-0.04, 0.02, 2.75]]}, {"site": "N1", "mean": 2.18, "tensor": [[2.26, 0, 1.05], [0, 3.66, 0], [1.12, 0, 0.63]]}, {"site": "N2", "mean": 2.19, "tensor": [[0.31, 0, -0.9], [0, 3.73, 0], [-0.75, 0, 2.52]]}, {"site": "O1", "mean": -1.17, "tensor": [[-1.73, 0, -0.5], [0, -0.97, 0], [-0.61, 0, -0.81]]}, {"site": "O2", "mean": -1.16, "tensor": [[-0.6, 0, 0.59], [0, -0.99, 0], [0.38, 0, -1.89]]}, {"site": "O3", "mean": -1.26, "tensor": [[-1.02, 0.53, -0.22], [0.69, -2.09, 0.34], [-0.25, 0.24, -0.67]]}, {"site": "O4", "mean": -2.23, "tensor": [[-2.91, 1.06, -0.06], [0.34, -1.57, 0.01], [-0.01, -0.02, -2.2]]}, {"site": "O5", "mean": -2.26, "tensor": [[-2.91, 1.04, 0.05], [0.31, -1.63, -0.03], [0.03, 0.01, -2.23]]}, {"site": "O6", "mean": -1.25, "tensor": [[-0.62, -0.21, 0.15], [-0.34, -2.13, 0.71], [0.14, 0.54, -1.01]]}]}, "ground_state": {"method": "r²SCAN", "program": "dft", "energy_above_hull_meV_per_atom": 0, "magnetic_order": "none"}, "notes_on_the_results": {"notes": ["The remaining notes are on the crystal's structure and ground state.", "The crystal's relaxation moved far from the starting structure.", "Learned potentials relaxed some other structures of this formula and put them higher, and DFT didn't calculate them, so one may still be lower.", "Without spin–orbit coupling, a wide gap in r²SCAN of an oxide of Bi is typically within about 10% of the measured edge of absorption."]}, "run_times": {"this_property": ["HSE06 single point (16 atoms, 3×3×3 k-mesh): 23 s on 16 vCPUs (AMD EPYC).", "HSE06 DFPT permittivity and Born charges with their ground state (16 atoms, 3×3×3 k-mesh, further k-points of its own for the field's response): 88 s on 16 vCPUs (AMD EPYC).", "Together these used 30 vCPU-minutes."]}}